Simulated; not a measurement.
{"formula": "K2NiH6", "space_group": "Fm-3m", "property": "Bader charges", "method": {"name": "r²SCAN, with Bader's analysis of the density", "program": "our DFT code", "known_error": "In our tests on over 100 crystals, our DFT code's and VASP's mean charges of an element differed by 0.01 e in the median, and by about 0.3 e at most, in perchlorates, where our DFT code's match a calculation with all the electrons."}, "notes": ["A Bader charge is not an oxidation state: in a salt it's usually smaller, and in an alloy it also counts how the atoms share the space.", "Our own script averages the atoms' charges, and gives any maximum of the density on a bond between two like atoms of a non-metal or metalloid to those atoms.", "The remaining notes are on the crystal's structure and ground state.", "The gap in r²SCAN is typically 20 to 30% too narrow, by our tests."], "structure": {"cell": {"a": 7.924}, "sites": [["K", "8c", 0.25, 0.25, 0.25], ["Ni", "4a", 0, 0, 0], ["H", "24e", 0.1889, 0, 0]], "relaxed_in": "r²SCAN", "starting_structure": "a calculated one, made by putting other elements into a structure from the Materials Project or the Crystallography Open Database and relaxing it with the learned potential PET-OMat"}, "values": {"mean_charges_e": {"K": 0.83, "Ni": 0.39, "H": -0.34}, "mean_basin_volumes_Å3": {"K": 21.7, "Ni": 11.6, "H": 11.0}}, "ground_state": {"method": "r²SCAN", "program": "our DFT code", "energy_above_hull_meV_per_atom": 0, "magnetic_order": "none"}, "notes_on_the_results": {"notes": ["The basins leave out 3% of the cell, where the density is under 0.001 electrons per bohr³.", "The remaining notes are on the crystal's structure and ground state.", "The crystal's relaxation began in space group I4/mmm with 9 atoms in the primitive cell, and ended within 0.03 Å of the higher symmetry of space group Fm-3m."]}, "run_times": {"this_property": ["Our DFT code, r²SCAN single point with Bader charges (9 atoms, 7×7×7 k-mesh): 7 s on 4 vCPUs (Intel Xeon)."]}}